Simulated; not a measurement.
{"formula": "PtAu2Sn2Bi2", "space_group": "C2/m", "property": "orbital make-up of the electronic states", "method": {"name": "r²SCAN, with Löwdin's projections of the states", "program": "our DFT code", "known_error": "In our tests on 61 crystals, our DFT code and VASP agreed within 0.05 eV on a centre and 1 point on a share nine times in ten, but another choice of orbitals often changes a share by 10 to 60% of itself, and typically moves a centre by 0.1 eV, or by 0.3 for an early metal's d and 0.7 for a metal's p."}, "notes": ["Our DFT code projects the states on free atoms' orbitals, made orthogonal by Löwdin's method, and our own script averages over energy, so counts and shares are approximate.", "A shell's centre is the mean energy of the middle 80% of its filled states, over all its element's atoms, and its marks are the means around their 10% and 90% points. Its count includes its share of the bonds, so a formally empty shell has one too.", "Energies are from the Fermi level, and states are counted down to −12 eV, or −17 for Sn 5s, Sn 5p, Bi 6s and Bi 6p. A shell may have gaps between its marks, so its centre is a mean and needn't be a level. Weight in a distant band can pull a mark far out, and the centre too.", "Densities of states are of both spins, and are converged to about 5%, except beside narrow peaks and in dips. Those at the Fermi level are averaged over about 0.1 eV, so beside a steep edge they take in its tail.", "The rest of the states lies in shells that aren't named, such as most elements' outer s, or in no orbital, as between the atoms. Most metals' empty p shells aren't projected on, so their neighbours' counts and shares take in part of that weight."], "values": {"filled_shells": {"Pt 5d": {"electrons_per_atom": 9.0, "centre_eV": -3.54, "lower_mark_eV": -5.2, "upper_mark_eV": -2.1}, "Au 5d": {"electrons_per_atom": 9.6, "centre_eV": -4.87, "lower_mark_eV": -5.8, "upper_mark_eV": -3.6}, "Sn 5s": {"electrons_per_atom": 1.7, "centre_eV": -7.21, "lower_mark_eV": -9.3, "upper_mark_eV": -1.6}, "Sn 5p": {"electrons_per_atom": 2.5, "centre_eV": -3.62, "lower_mark_eV": -7.3, "upper_mark_eV": -0.7}, "Bi 6s": {"electrons_per_atom": 1.9, "centre_eV": -10.98, "lower_mark_eV": -12.3, "upper_mark_eV": -5.2}, "Bi 6p": {"electrons_per_atom": 3.1, "centre_eV": -2.95, "lower_mark_eV": -6.4, "upper_mark_eV": -0.6}}, "states_at_the_fermi_level_per_eV_per_atom": 0.35, "mean_states_per_eV_per_atom_in_ranges_from_the_fermi_level": {"−1.5 to 0 eV": 0.46, "−0.3 to 0 eV": 0.34, "0 to 0.3 eV": 0.4, "0 to 1.5 eV": 0.44}, "shares_at_the_fermi_level_percent": {"Bi 6p": 32, "Sn 5p": 32, "Pt 5d": 8, "Au 5d": 7, "Sn 5s": 6, "Bi 6s": 3, "the rest": 12}, "states_at_the_fermi_level_per_eV_per_atom_of_its_element": {"Pt 5d": 0.2, "Au 5d": 0.085, "Sn 5s": 0.073, "Sn 5p": 0.39, "Bi 6s": 0.031, "Bi 6p": 0.39}}, "structure": {"cell": {"a": 12.512, "b": 4.184, "c": 8.769, "beta": 131.95}, "sites": [["Pt", "2a", 0, 0, 0], ["Au", "4i", 0.1154, 0, 0.7199], ["Sn", "4i", 0.4104, 0, 0.0873], ["Bi", "4i", 0.2787, 0, 0.3783]], "relaxed_in": "r²SCAN", "starting_structure": "a calculated one from the Alexandria database"}, "ground_state": {"method": "r²SCAN", "program": "our DFT code", "energy_above_hull_meV_per_atom": 77, "magnetic_order": "none"}, "notes_on_the_results": {"notes": ["Within 1.5 eV of the Fermi level the density of states, per eV and atom and averaged over about 0.1 eV, is highest (0.55) at −1.20 eV. Within 1.5 eV of the Fermi level it is lowest (0.34) at −0.10 eV.", "These states are calculated without spin–orbit coupling, which would split Au 5d, Bi 6p, Pt 5d and Sn 5p.", "The remaining notes are on the crystal's structure and ground state.", "The crystal's relaxation began in space group P-1 with 7 atoms in the primitive cell, and ended within 0.03 Å of the higher symmetry of space group C2/m."]}, "run_times": {"this_property": ["Our DFT code, r²SCAN single point with density of states (7 atoms, 360 k-points, 1,870-point k-mesh for the density of states): 49 s on 16 vCPUs (AMD EPYC)."]}}